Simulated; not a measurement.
{"formula": "Sr2PdCu4Sb3", "space_group": "P-4m2", "property": "electric field gradients and quadrupole couplings", "method": {"name": "r²SCAN", "program": "our DFT code", "known_error": "In our tests on 74 crystals, 83 quadrupole couplings of various elements lay typically 10% from the measured ones, and within 25% four times in five, though small ones can be far off."}, "notes": ["The gradients are for atoms at rest. Vzz is the tensor's principal value of largest size. A coupling is the size of eQVzz/h, for the isotope's tabulated quadrupole moment Q (Stone, IAEA, INDC(NDS)-0833, 2021). A site's number counts its element's sites in the structure's order.", "Spin–orbit coupling is left out, which can move the gradients at and beside Sb. In our tests it moved some heavy elements' by next to nothing, and Bi's in Bi₂Se₃ by over half.", "The gradient at Pd is what is left of large parts that cancel. In our repeats of gradients over 0.3 × 10²¹ V/m² that passed our other checks, our DFT code's and VASP's sizes differed by over a quarter at 3 of 36 sites of Pd and 12 of 55 of Pt."], "caution": "Some of these results are doubtful; see the notes after them.", "values": {"sites": {"Sr": {"Vzz_1e21_V_per_m2": 0.99, "asymmetry": 0.13, "isotope": "87Sr", "quadrupole_coupling_size_MHz": 7.32, "highest_NQR_line_MHz": 1.22}, "Pd": {"Vzz_1e21_V_per_m2": 7.35, "asymmetry": 0.0, "isotope": "105Pd", "quadrupole_coupling_size_MHz": 117, "highest_NQR_line_MHz": 35.2}, "Cu1": {"Vzz_1e21_V_per_m2": -0.5, "asymmetry": 0.0, "Vzz_axis": "along c", "isotope": "63Cu", "quadrupole_coupling_size_MHz": 2.66, "highest_NQR_line_MHz": 1.33}, "Cu2": {"Vzz_1e21_V_per_m2": -0.08, "asymmetry": 0.0, "Vzz_axis": "along c", "isotope": "63Cu", "quadrupole_coupling_size_MHz": 0.45, "highest_NQR_line_MHz": 0.225}, "Cu3": {"Vzz_1e21_V_per_m2": -1.84, "asymmetry": 0.65, "Vzz_axis": "along c (towards a neighbouring Sb)", "isotope": "63Cu", "quadrupole_coupling_size_MHz": 9.81, "highest_NQR_line_MHz": 5.24}, "Sb1": {"Vzz_1e21_V_per_m2": -18.1, "asymmetry": 0.0, "isotope": "121Sb", "quadrupole_coupling_size_MHz": 237, "highest_NQR_line_MHz": 71.2}, "Sb2": {"Vzz_1e21_V_per_m2": 3.1, "asymmetry": 0.1, "isotope": "121Sb", "quadrupole_coupling_size_MHz": 40.7, "highest_NQR_line_MHz": 12.2}}}, "structure": {"cell": {"a": 4.428, "c": 10.719}, "sites": [["Sr", "2g", 0, 0.5, 0.2471], ["Pd", "1a", 0, 0, 0], ["Cu", "1c", 0.5, 0.5, 0.5], ["Cu", "1d", 0, 0, 0.5], ["Cu", "2g", 0, 0.5, 0.8734], ["Sb", "1b", 0.5, 0.5, 0], ["Sb", "2g", 0, 0.5, 0.634]], "relaxed_in": "r²SCAN", "starting_structure": "a calculated one from the Alexandria database"}, "ground_state": {"method": "r²SCAN", "program": "our DFT code", "energy_above_hull_meV_per_atom": 65, "magnetic_order": "none"}, "notes_on_the_results": {"notes": ["At Cu2, a coarser mesh of k-points changes the gradient by 18%.", "At Cu3, a coarser mesh of k-points changes the gradient by 5%.", "By Löwdin's projections, Cu1's d orbitals hold 9.78 electrons, and dxy + dx²−y² − (dxz + dyz)/2 − dz² is +0.02, with z along the axis of Vzz; Cu2's d orbitals hold 9.78 electrons, and dxy + dx²−y² − (dxz + dyz)/2 − dz² is +0.01, with z along the axis of Vzz; Cu3's d orbitals hold 9.77 electrons, and dxy + dx²−y² − (dxz + dyz)/2 − dz² is +0.01, with z along the axis of Vzz. These counts move charge from anions to cations, so they compare only between sites with like neighbours, and to about 0.03 electron. A positive imbalance makes Vzz more positive, but uneven p orbitals, which aren't counted, often outweigh it.", "At Sr, Pd, Sb1 and Sb2, a coarser mesh of k-points may change the gradient by up to a quarter, or by 0.04 × 10²¹ V/m² where it is small."]}, "run_times": {"this_property": ["Our DFT code, r²SCAN single point with electric field gradients (10 atoms, 1,960 k-points): 28 s on 16 vCPUs (AMD EPYC).", "Our DFT code, r²SCAN single point with electric field gradients (10 atoms, 864 k-points): 1.9 min on 4 vCPUs (Intel Xeon).", "Our DFT code, r²SCAN single point (10 atoms, 432 k-points): 2.2 min on 4 vCPUs (Intel Xeon).", "Together these used 24 vCPU-minutes."]}}